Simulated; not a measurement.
{"formula": "Ba4La3F17", "space_group": "P1", "property": "point defect", "of": {"defect": "Hf on La's site", "site": ["La", "1a", 0.1969, 0.8938, 0.3498]}, "method": {"name": "r²SCAN supercell at one k-point, searched from several starting structures in PBEsol, corrected for its size, and set against HSE06's band edges", "program": "VASP 6.6.1, with our DFT code for the band edges and the permittivity, and pydefect 0.10.1 for the correction"}, "notes": ["Each charge's spin was chosen at a k-point that splits degenerate levels, and in PBEsol unless another came close there, so a higher one may be the true one. Only the nearest neighbours are listed, so longer bonds may be left out.", "The remaining notes are on the crystal's structure and ground state.", "The gap of a halide in r²SCAN is typically 25 to 35% too narrow, by our tests."], "caution": "Some of these results are doubtful; see the notes after them.", "structure": {"cell": {"a": 9.575, "b": 9.58, "c": 9.618, "alpha": 73.19, "beta": 72.69, "gamma": 72.92}, "sites": [["Ba", "1a", 0, 0, 0], ["Ba", "1a", 0.0385, 0.6337, 0.7905], ["Ba", "1a", 0.4296, 0.8388, 0.6953], ["Ba", "1a", 0.4717, 0.473, 0.4725], ["Ba", "1a", 0.6248, 0.7884, 0.0478], ["Ba", "1a", 0.6755, 0.4254, 0.8497], ["Ba", "1a", 0.7802, 0.0441, 0.6344], ["Ba", "1a", 0.8422, 0.6804, 0.425], ["La", "1a", 0.1157, 0.2763, 0.5822], ["La", "1a", 0.1969, 0.8938, 0.3498], ["La", "1a", 0.2624, 0.5638, 0.1227], ["La", "1a", 0.3387, 0.2129, 0.9074], ["La", "1a", 0.5791, 0.1249, 0.2713], ["La", "1a", 0.9097, 0.3534, 0.1942], ["F", "1a", 0.0092, 0.5758, 0.116], ["F", "1a", 0.0648, 0.2899, 0.9604], ["F", "1a", 0.0849, 0.7787, 0.2252], ["F", "1a", 0.1178, 0.0472, 0.5296], ["F", "1a", 0.1815, 0.4914, 0.3946], ["F", "1a", 0.1888, 0.762, 0.9057], ["F", "1a", 0.2053, 0.3045, 0.1642], ["F", "1a", 0.2261, 0.0891, 0.7778], ["F", "1a", 0.2441, 0.3903, 0.6911], ["F", "1a", 0.2735, 0.992, 0.0828], ["F", "1a", 0.2805, 0.7198, 0.5664], ["F", "1a", 0.3502, 0.4618, 0.9009], ["F", "1a", 0.3792, 0.6889, 0.2481], ["F", "1a", 0.3842, 0.199, 0.4781], ["F", "1a", 0.4348, 0.9413, 0.3254], ["F", "1a", 0.4749, 0.6575, 0.9536], ["F", "1a", 0.4844, 0.3915, 0.19], ["F", "1a", 0.518, -0.0018, 0.8255], ["F", "1a", 0.541, 0.149, 0.03], ["F", "1a", 0.5613, 0.2816, 0.7122], ["F", "1a", 0.5984, 0.5975, 0.5995], ["F", "1a", 0.6526, 0.9442, 0.4826], ["F", "1a", 0.6977, 0.2483, 0.3842], ["F", "1a", 0.7101, 0.566, 0.2821], ["F", "1a", 0.7242, 0.748, 0.7438], ["F", "1a", 0.7579, 0.9072, 0.1907], ["F", "1a", 0.7814, 0.2275, 0.0888], ["F", "1a", 0.8076, 0.5287, 0.9924], ["F", "1a", 0.8703, 0.8792, 0.8751], ["F", "1a", 0.8996, 0.1917, 0.7596], ["F", "1a", 0.9351, 0.4864, 0.6631], ["F", "1a", 0.9318, 0.3595, 0.4335], ["F", "1a", 0.9867, 0.0822, 0.2741], ["F", "1a", 0.9857, 0.8138, 0.5294]], "relaxed_in": "r²SCAN", "starting_structure": "a guess, made by putting other elements into another crystal's structure, and relaxing or resizing it with learned potentials"}, "values": {"stable_charges": null, "transition_levels": null, "formation_energy_with_fermi_level_at_valence_band_top_eV": null, "formation_energy_with_fermi_level_in_mid_gap_eV": null}, "ground_state": {"method": "r²SCAN", "program": "our DFT code", "energy_above_hull_meV_per_atom": 0, "magnetic_order": "none"}, "notes_on_the_results": {"notes": ["Charges from +1 to −3 were calculated, in a supercell of 48 atoms whose images lie 9.6 Å apart. There, at one mean-value k-point, away from Γ, VASP relaxed 22 defect structures with PBEsol, and then, with r²SCAN, the best at each charge that the defect held. A relaxation stops, often at its first step in the second functional, once it is predicted to gain under 4 meV more in the first or 8 meV in the second, and that gain is counted. One that runs out of steps may have up to 50 meV left. The size correction (after Kumagai and Oba) uses a static permittivity of 13.8 to 17.8 by axis. Of three sites it is on the one that is lowest at a charge of +1, by 0.06 and 0.50 eV in PBEsol. Its other charges were started only there, and on another site its levels may differ. Of the six sites that La has, only three were calculated.", "The band edges are HSE06's, by our DFT code, 8.3 eV apart. Aligned by the mean electrostatic potential, HSE06's valence-band top lies 1.00 eV below r²SCAN's, and its conduction-band bottom 0.62 eV above r²SCAN's, whose gap is 6.66 eV with the supercell's settings. Unless it is said below, a deep level stays put while those edges move, so its depth changes by that edge's shift.", "The defect's levels aren't settled, since at a charge of −3 the whole cell rearranged. Started from the same rearrangement, the perfect supercell gains nothing that matters in PBEsol, so the rearrangement is the defect's own, and reaches too far for this cell.", "The study goes on without counting those runs of the defect, so none of the numbers below is settled. As the Fermi level rises through the gap, the defect's charge goes from +1 to 0, then −1, then −2, then −3. (+1/0) lies 7.15 eV above the valence-band top and 1.13 eV below the conduction-band bottom. (0/−1) lies 7.28 eV above the valence-band top and 1.00 eV below the conduction-band bottom. (−1/−2) lies 7.49 eV above the valence-band top and 0.79 eV below the conduction-band bottom. (−2/−3) lies 7.90 eV above the valence-band top and 0.37 eV below the conduction-band bottom. A missing state could only deepen the donor level.", "At a charge of +1, it has 8 F at 2.09 to 2.15 Å, where La had 8 F at 2.38 to 2.46 Å. At a charge of 0, with one unpaired electron and 77% of the atoms' spin on one Hf, it has 8 F at 2.16 to 2.26 Å, where La had 8 F at 2.38 to 2.46 Å. At a charge of −1, it has 6 F at 2.08 to 2.29 Å, where La had 8 F at 2.38 to 2.46 Å (of which 2 F are now 2.91 to 3.16 Å away), and lies 0.6 Å off the site. At a charge of −2, with one unpaired electron and 61% of the atoms' spin on one Hf, it has 6 F at 2.11 to 2.43 Å, where La had 8 F at 2.38 to 2.46 Å (of which 2 F are now 3.14 to 3.31 Å away), and lies 0.8 Å off the site. At a charge of −3, it has 5 F at 2.08 to 2.22 Å, where La had 8 F at 2.38 to 2.46 Å (of which 3 F are now 2.95 to 3.37 Å away), and lies 1.0 Å off the site, and one F atom has moved 0.9 Å away from the defect's site.", "Formation energy, not settled: −1.69 eV with the Fermi level in mid-gap (−5.82 eV at the valence-band top and −0.84 eV at the conduction-band bottom), under the conditions of growth that favour the defect most, with chemical potentials, counted from the elements at 0 K, of 0.00 eV for Hf and −2.08 eV for La, in equilibrium with elemental Hf, solid LaF₃ from the Materials Project and solid Ba₂HfF₈ (structure by analogy). Where the energy is below zero, the defect would form until it had moved the Fermi level.", "At a charge of 0 the defect can capture a hole from the valence-band top, which frees 7.15 eV. Its luminescence isn't settled, since its levels aren't, so these numbers are only for information. The atoms then move, by 4.1 amu^½ Å in mass-weighted distance, and give 1.64 eV to phonons, so the emission peaks at 5.51 eV. Of that relaxation, 0.71 eV is the correction for the cell's size, mostly for the ions' polarisation beyond it. The motion and its forces are only those within the cell. By the forces that set off that motion, the phonons' mean energy is 42 meV, and so the Huang–Rhys factor is 39. That makes the band 0.62 eV wide at half its height in the cold, and 0.76 eV at 300 K. The two states' parabolas cross 4.6 eV up, which is the classical barrier to capture without light. Any error in HSE06's gap passes into these energies.", "At a charge of −1 and −3 at least one starting structure didn't settle, or rearranged the whole cell, and is left out. Where Hf has a partly filled d or f shell, its levels are less sure, since r²SCAN misplaces such a shell. The spin isn't settled, since with two unpaired electrons the charge of −3 lies only about 0.04 eV higher than with none. Much of the conduction-band bottom lies on La, whose 4f levels r²SCAN misplaces, so the defect's levels are less sure than usual.", "These further numbers aren't settled. Another state at a charge of −3 isn't counted, since the whole cell rearranged. If it is counted, then by r²SCAN's own states, at +1, 0, −1, −2 and −3, (−2/−3) lies 0.78 eV below the conduction-band bottom."], "on_the_method": {"known_error": "Twenty donors' levels were 0.15 eV from measured ones on average, but the seven deeper than 0.1 eV were 0.4 off and the worst 1.4; formation energies were 0.5 eV off for Schottky and Frenkel pairs, nearly all in halides, and a like calculation of neutral oxygen vacancies was 0.8 eV off."}}, "run_times": {"this_property": ["Our DFT code, r²SCAN single point (48 atoms, 12 k-points): 8 s on 16 vCPUs (AMD EPYC).", "Our DFT code, HSE06 single point with band energies (48 atoms, 8 k-points, bands at 1 k-point): 7.0 min on 32 vCPUs (Intel Xeon).", "Our DFT code, r²SCAN single point with band energies (48 atoms, 3×3×3 k-mesh, bands at 4 k-points): 21 s on 16 vCPUs (Intel Xeon).", "Our DFT code, r²SCAN DFPT Γ-point phonons, permittivity and Born charges with their ground state (48 atoms, 12 k-points, further k-points of its own for the field's response): 6.0 min on 16 vCPUs (Intel Xeon).", "pydefect, finite-size charge corrections, 27 runs: 2 to 3 s each on 4 vCPUs, summing to 64 s.", "Its runs, timed or not, include those on the perfect crystal, and any on an element, but not those behind its hull of competing phases."]}}